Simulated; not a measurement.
{"formula": "MoPdPt4", "space_group": "C2/m", "property": "plasma frequency and Fermi velocity", "method": {"name": "r²SCAN", "program": "The DFT code and BoltzTraP2 26.3.1", "known_error": "In our tests on 28 metals, its plasma frequencies missed the measured ones by 13% in the median and were mostly too high, most of all in the magnets Fe and FeSn, at 1.7 and 2.6 times the measured."}, "notes": ["BoltzTraP2 interpolated the bands from 4906 irreducible k-points. The sums over the Fermi surface are at 300 K, without spin–orbit coupling. The plasma frequency is Drude's, unscreened. All electrons are taken to have one mean free path λ, which isn't calculated. Correlations that make electrons heavier are left out."], "structure": {"cell": {"a": 4.804, "b": 8.355, "c": 4.804, "beta": 109.77}, "sites": [["Mo", "2a", 0, 0, 0], ["Pd", "2d", 0, 0.5, 0.5], ["Pt", "4g", 0, 0.334, 0], ["Pt", "4h", 0, 0.162, 0.5]], "relaxed_in": "r²SCAN", "starting_structure": "a calculated one from the Alexandria database"}, "values": {"plasma_frequency_eV": 4.44, "rms_fermi_velocity_1e5_m_per_s": 3.3, "resistivity_times_mean_free_path_1e-16_ohm_m2": 9.12, "lowest_plasma_frequency_eV": 3.86, "highest_plasma_frequency_eV": 5.34, "resistivity_times_mean_free_path_along_best_axis_1e-16_ohm_m2": 6.82, "resistivity_times_mean_free_path_along_worst_axis_1e-16_ohm_m2": 11.1}, "ground_state": {"method": "r²SCAN", "program": "dft", "energy_above_hull_meV_per_atom": 40, "magnetic_order": "none"}, "notes_on_the_results": {"notes": ["The plasma frequency is 5.34 eV at 13° from the normal to the bc plane, 3.97 along b and 3.86 at 13° from c, with a root mean square of 4.44. On their own k-mesh, these sums have 1.05 states per eV and atom at the Fermi level.", "The resistivity times λ is 6.82 × 10⁻¹⁶ Ω m² at 11° from the normal to the bc plane, 10.8 at 11° from c and 11.1 along b, with a harmonic mean of 9.12."]}, "run_times": {"this_property": ["r²SCAN single point with band energies (6 atoms, 8×8×8 k-mesh, bands at 251 k-points): 25 s on 4 vCPUs (AMD EPYC).", "r²SCAN single point with band energies, 10 runs (6 atoms, 8×8×8 k-mesh): from 10 s (bands at 320 k-points) to 16 s (bands at 1,226 k-points) on 16 vCPUs (AMD EPYC), summing to 2.2 min.", "BoltzTraP2, band interpolation and Boltzmann transport, 3 runs (6 atoms, 7 bands): from 6 s (251 irreducible k-points) to 22 s (1,810 irreducible k-points) on 4 vCPUs (AMD EPYC), summing to 35 s.", "BoltzTraP2, band interpolation and Boltzmann transport (6 atoms, 7 bands, 4,906 irreducible k-points): 64 s on 32 vCPUs (AMD EPYC).", "Together these used 74 vCPU-minutes."]}}